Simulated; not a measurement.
{"formula": "Ca2PtAu3Ge4", "space_group": "P-4m2", "property": "Bader charges", "method": {"name": "r²SCAN, with Bader's analysis of the density", "program": "our DFT code", "known_error": "In our tests on over 100 crystals, our DFT code's and VASP's mean charges of an element differed by 0.01 e in the median, and by about 0.3 e at most, in perchlorates, where our DFT code's match a calculation with all the electrons."}, "notes": ["Sites are numbered by element in the order of the structure's list, and are given only where an element's atoms differ by 0.05 e or more.", "A Bader charge is not an oxidation state: in a salt it's usually smaller, and in an alloy it also counts how the atoms share the space.", "Our own script averages the atoms' charges, and gives any maximum of the density on a bond between two like atoms of a non-metal or metalloid to those atoms.", "Electrons between the atoms, as in an electride, count as an atom's unless the density has a maximum there.", "The values leave out spin–orbit coupling."], "values": {"mean_charges_e": {"Ca": 1.47, "Pt": -0.93, "Au": -0.92, "Ge": 0.19}, "charges_of_unlike_sites_e": {"Au1": -0.72, "Au2": -1.03, "Ge1": 0.15, "Ge2": 0.15, "Ge3": 0.23}, "mean_basin_volumes_Å3": {"Ca": 14.4, "Pt": 24.0, "Au": 25.4, "Ge": 18.2}}, "structure": {"cell": {"a": 4.376, "c": 10.544}, "sites": [["Ca", "2g", 0, 0.5, 0.2408], ["Pt", "1a", 0, 0, 0], ["Au", "1b", 0.5, 0.5, 0], ["Au", "2g", 0, 0.5, 0.6388], ["Ge", "1c", 0.5, 0.5, 0.5], ["Ge", "1d", 0, 0, 0.5], ["Ge", "2g", 0, 0.5, 0.8746]], "relaxed_in": "r²SCAN", "starting_structure": "a calculated one from the Alexandria database"}, "ground_state": {"method": "r²SCAN", "program": "our DFT code", "energy_above_hull_meV_per_atom": 69, "magnetic_order": "none"}, "run_times": {"this_property": ["Our DFT code, r²SCAN single point with Bader charges (10 atoms, 432 k-points): 43 s on 4 vCPUs (AMD EPYC)."]}}